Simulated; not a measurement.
{"formula": "Zr3FeZn2", "space_group": "P4/mmm", "property": "magnetocrystalline anisotropy and orbital moments", "method": {"name": "r²SCAN with spin–orbit coupling, in the projected form, by second variation, summed by tetrahedra", "program": "dft", "known_error": "On 20 ferromagnetic metals in our tests, given their measured structures and orders, it had the measured easy direction for 16 and the anisotropy constant within a factor of two for 10, but another order can reverse its sign. r²SCAN has no unique form for spins that can tilt. On 60 random magnets with small cells, in the DFT code but with smearing, older PAW data and coarser k-meshes, the spin–orbit part in its multicollinear form, which we trust less, differed from the projected form's by a median of 21%, and had the other sign for 6. In the projected form, second variation came within 10% of self-consistent runs for 56 of the 58 of those that had both."}, "notes": ["The anisotropy is for 0 K, and includes the dipolar energy. We haven't tested the orbital moments against measurements.", "An element's sites are numbered as they come in the structure.", "The remaining notes are on the crystal's structure and ground state.", "r²SCAN puts the magnetic metals Cr, Fe and Co too low in energy beside many of their compounds, so one that has been made can seem unstable, most of all where that element is among its competing phases.", "r²SCAN can give a metal moments that are too large, or that the real one lacks, and can choose the wrong order."], "values": {"anisotropy_constant_MJ_per_m3": 0.12, "anisotropy_energy_meV_per_magnetic_atom": 0.081, "easy_axis": "c", "direction_is_clear_of_the_k_point_error": true, "orbital_moments_μB": {"spins along c": {"Zr2": -0.015, "Fe": 0.037}, "spins along a": {"Zr2": -0.013, "Fe": 0.032}}}, "structure": {"cell": {"a": 3.287, "c": 9.882}, "sites": [["Zr", "1a", 0, 0, 0], ["Zr", "2g", 0, 0, 0.3447], ["Fe", "1d", 0.5, 0.5, 0.5], ["Zn", "2h", 0.5, 0.5, 0.1715]], "relaxed_in": "r²SCAN", "starting_structure": "a calculated one from the Alexandria database"}, "ground_state": {"method": "r²SCAN", "program": "dft", "energy_above_hull_meV_per_atom": 32, "magnetic_order": "antiferromagnetic"}, "notes_on_the_results": {"notes": ["In the calculated order, spins are parallel out to 9.86 Å, and opposed in all of the Fe–Fe pairs at 9.88 Å and in none at 10.40 Å. The real crystal's pattern can be another.", "Spin–orbit coupling is added to the collinear state by second variation. In r²SCAN the spin moments within atomic spheres are Zr2 ±0.34, Fe ±1.78 μB. The magnetic atoms are taken to be those of Fe.", "The easy axis is c. Spins at right angles to it, along a, cost 0.081 meV per magnetic atom more, so K = 0.121 MJ/m³, to within about 0.026 from the k-points and how they are summed.", "In meV per magnetic atom, the energy along a less that along c is made of +0.086 from spin–orbit coupling in second variation with smearing, +0.006 from removing the smearing and −0.011 from the dipolar fields between the atoms (without a sample's shape). Half the change in each element's spin–orbit energy is Zr +0.011, Fe +0.062, Zn +0.015. That splits what two elements cause together equally between them, and would add up to the first part if second order were exact.", "Orbital moments are means over a site's atoms, projected on orthogonalised (Löwdin) atomic orbitals, in second variation, and positive where parallel to the atom's spin.", "The dipolar part is summed over the spin density of the run without spin–orbit coupling. It leaves out each atom's field on itself, taking an atom to be all the points that lie nearest to it. With touching spheres as the atoms, it would be −0.010 meV per magnetic atom, in place of −0.011.", "In its projected form, r²SCAN sees the spin density only along the direction that is being tested, so a tilt of the spins away from that direction has no exchange field.", "The finest k-mesh has 1,568 points. The directions' energies are summed on it by tetrahedra, which have no smearing but converge more slowly with the k-mesh. The density, the spin and orbital moments and the elements' shares have a Gaussian smearing of 0.1 eV. The PAW data and the cutoff, of 561 eV, are the defaults of the DFT code."]}, "run_times": {"this_property": ["r²SCAN single point (12 atoms, 196 k-points, spin-polarised): 66 s on 4 vCPUs (Intel Xeon).", "NumPy and SciPy, dipolar sum over the spin density: 11 s on 4 vCPUs (Intel Xeon).", "r²SCAN single point with force-theorem magnetic anisotropy, continued from the converged state, 2 runs (12 atoms, 196 k-points, spin-polarised): 3.6 min and 8.3 min (1,568-point k-mesh for the non-self-consistent bands) on 4 vCPUs (Intel Xeon).", "Together these used 53 vCPU-minutes."]}}